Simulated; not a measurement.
{"title": "The residual resistivity of W (bcc) with V on sites of W, 25.0 for each 100 of all its sites", "composition, at.%": {"W": 75.0, "V": 25.0}, "the perfect crystal": "W (bcc), Im-3m (229)", "series": ["The residual resistivity of W (bcc) with V on sites of W", "The residual resistivity of W (bcc) with defects, about 25 for each 100 of all the crystal's sites", "The residual resistivity of metals with V on sites of the host, about 25 for each 100 of all the crystal's sites"], "method": "The Kubo–Greenwood formula, summed by our own script on the levels and velocities of plane-wave PAW DFT in VASP 6.6.1, in r²SCAN, PBEsol and LDA, all on structures that PBEsol relaxed at 400 eV on 2×2×2 k-points. Each method has one self-consistent run on each cell, on 8 other inequivalent k-points, at 400 eV, with a Gaussian smearing of 0.1 eV and the PBE PAW datasets V_pv and W. These cells have no spin, since PBEsol, begun with parallel moments, had kept none over 0.15 μB by the end of its relaxation, though its iterations can lose weak ones. A periodic cell conducts perfectly by itself, so each one's conductivity, as a mean over directions, was summed with an added scattering rate η of 0.1 to 0.5 eV (a Lorentzian's half width), and fitted to 1/(ρ + aη) + cη. The result is the cells' mean ρ, and the extrapolation is our own. The atoms are at rest, so it leaves out phonons, as well as grain boundaries, surfaces, spin–orbit coupling and localisation beyond the cell.", "structures found by": "Three supercells of different shapes each had 200 W sites. In each, 50 random W atoms were replaced by V. Each cell was shaken and relaxed on the learned potential PET-MAD, and PBEsol then relaxed its atoms and its cell. The disorder is frozen in, and wasn't annealed. We didn't calculate whether the crystal would hold so much, or would hold it in this form, so a real film may instead have other defects, clusters or a second phase.", "our tests": "We compared about 680 of our results with about 3 defects for each 100 sites, in PBEsol, with the dilute limit by another method and program, which they needn't match exactly. In hosts with ample carriers, about 530 defects with no spin gave a median of 0.99 times that limit, with four fifths between 0.78 and 1.22 times, and all between 0.3 and 2.5. Another 70 weak scatterers, whose limit is under 5 µΩ·cm, gave 0.8 to 2.3 times, and 34 that were run with spin 0.2 to 1.9. In semimetals and other hosts with few carriers, 46 gave 0.1 to 3.3 times. That leaves out the cases that we call unresolved and ten whose guests lay in another place, and no larger amount was compared. The functionals share these errors, so their spread is no bound on them.", "lab check": "This method narrowly passed its lab check on crystals. r²SCAN (or PBEsol, for three with moments) was off by a factor of 1.32 on average, where our limit for passing is 1.35, against the measured residual resistivities of 21 crystals with 2 to 26% of vacancies or solutes. It gave 0.6 to 1.3 times the measured value, but 3.5 times for one nitride whose perfect crystal is unstable. It put in the right order all ten pairs that differ only in amount, and whose measured values differ by over 20%. None had interstitials or exchanged atoms, and none was of NiAl, TiN, Ru, Mo, Rh or Ir.", "doubts": ["Spin–orbit coupling, which these values lack, raised the resistivity of a lone defect of their sort by 56% in our other runs.", "Some of these results are doubtful; see the notes after them."], "results": {"r²SCAN": {"the residual resistivity, in µΩ·cm": 4.2, "the same from each cell alone, µΩ·cm": [4.0, 4.2, 4.2], "the same from η of 0.2 to 0.6 eV, µΩ·cm": 5.7, "the same for the perfect crystal, which should give zero, µΩ·cm": 0.1, "states at the Fermi level, per eV and atom": 0.37, "the perfect crystal's states there": 0.4}, "PBEsol": {"the residual resistivity, in µΩ·cm": 3.7, "the same from each cell alone, µΩ·cm": [3.7, 3.5, 3.8], "the same from η of 0.2 to 0.6 eV, µΩ·cm": 4.9, "the same for the perfect crystal, which should give zero, µΩ·cm": 0.1, "states at the Fermi level, per eV and atom": 0.41, "the perfect crystal's states there": 0.44}, "LDA": {"the residual resistivity, in µΩ·cm": 3.3, "the same from each cell alone, µΩ·cm": [3.4, 3.0, 3.5], "the same from η of 0.2 to 0.6 eV, µΩ·cm": 4.3, "the same for the perfect crystal, which should give zero, µΩ·cm": 0.1, "states at the Fermi level, per eV and atom": 0.43, "the perfect crystal's states there": 0.45}}, "the methods' range, as % of their mean": 24, "the resistivity over the number of defects for each 100 of all the sites, µΩ·cm": {"r²SCAN": 0.17, "PBEsol": 0.15, "LDA": 0.13}, "each element's rough share of the states at the Fermi level within the atoms' spheres, in r²SCAN, %": {"W": 66, "V": 34}, "the relaxed cells, in PBEsol": {"density, g/cm³": 16.8, "the perfect crystal's density, g/cm³": 19.7, "swelling over the perfect crystal with as many sites, % by volume (unsure by 0.5 points or more)": -4.0, "the largest principal strain of any cell against the perfect crystal, at equal volumes, % (unsure by up to 2 points)": 0.2, "rms move of the atoms from their sites, Å": 0.03, "shortest and typical distance from an atom of the first element to the nearest of the second, Å": {"V–V": [2.61, 2.65], "V–W": [2.61, 2.65], "W–W": [2.63, 2.67]}}, "the first cell": {"vectors, Å": [[-3.112, -6.202, -12.399], [3.103, -12.406, 6.203], [-13.966, -1.556, 4.643]], "atoms, Å": [["V", -10.86, -13.97, -4.64], ["V", -4.66, -7.75, -10.84], ["V", -9.31, -15.48, -3.1], ["V", -7.78, -13.96, -4.62], ["V", -3.11, -9.28, -9.3], ["V", -4.67, -13.95, -4.62], ["V", -15.54, -9.31, -6.19], ["V", -10.87, -7.75, -7.76], ["V", -13.97, -13.95, -1.55], ["V", -9.3, -12.44, -3.1], ["V", -6.2, -9.29, -6.18], ["V", -9.31, -15.5, -0.01], ["V", -7.77, -13.96, -1.57], ["V", -1.56, -7.75, -7.75], ["V", -4.65, -13.94, -1.55], ["V", -3.12, -12.4, -3.07], ["V", -3.1, -15.51, 0.01], ["V", -0.03, -15.53, 0.01], ["V", -12.42, -9.29, -3.09], ["V", -6.18, -6.2, -6.18], ["V", -4.65, -7.74, -4.66], ["V", -3.12, -6.2, -6.18], ["V", -9.31, -15.53, 3.12], ["V", -4.62, -10.88, -1.54], ["V", -3.12, -12.4, -0.03], ["V", -1.58, -10.85, -1.55], ["V", -13.97, -10.85, 1.55], ["V", -12.41, -6.2, -3.08], ["V", -10.89, -7.74, -1.56], ["V", -4.65, -4.66, -4.67], ["V", -3.11, -6.21, -3.14], ["V", -9.31, -15.51, 6.18], ["V", -4.64, -10.87, 1.53], ["V", -3.11, -9.34, -0.02], ["V", -4.66, -13.97, 4.66], ["V", -12.4, -12.42, 6.19], ["V", -12.4, -6.21, -0.04], ["V", -10.89, -4.66, -1.55], ["V", -12.4, -9.31, 3.08], ["V", -10.88, -7.76, 1.53], ["V", -6.21, -3.1, -3.13], ["V", -9.33, -9.31, 3.1], ["V", -10.86, -13.95, 7.72], ["V", -9.33, -12.42, 6.21], ["V", -1.56, -10.87, 4.65], ["V", -9.33, -3.09, -0.02], ["V", -9.31, -9.32, 6.2], ["V", -9.32, -12.42, 9.28], ["V", -7.77, -1.55, 1.54], ["V", -4.66, -1.54, 1.55], ["W", -9.32, -18.62, -3.1], ["W", -7.78, -17.05, -4.63], ["W", -6.21, -15.5, -6.18], ["W", -6.23, -18.63, -3.09], ["W", -4.67, -17.06, -4.64], ["W", -3.13, -15.51, -6.19], ["W", -1.54, -13.96, -7.74], ["W", -1.56, -17.07, -4.63], ["W", -13.96, -13.97, -4.65], ["W", -12.42, -12.43, -6.19], ["W", -13.96, -17.06, -1.55], ["W", -12.41, -15.51, -3.11], ["W", -9.33, -12.43, -6.17], ["W", -7.76, -10.84, -7.73], ["W", -6.2, -9.27, -9.3], ["W", -12.42, -18.62, 0.0], ["W", -10.86, -17.05, -1.56], ["W", -6.21, -12.42, -6.17], ["W", -4.66, -10.83, -7.74], ["W", -7.78, -17.03, -1.55], ["W", -6.22, -15.47, -3.09], ["W", -3.11, -12.41, -6.17], ["W", -1.56, -10.84, -7.74], ["W", -4.65, -17.04, -1.53], ["W", -3.13, -15.48, -3.07], ["W", -1.57, -13.94, -4.64], ["W", -0.02, -15.51, -3.06], ["W", -13.99, -7.76, -7.76], ["W", -13.99, -10.83, -4.64], ["W", -12.43, -9.29, -6.2], ["W", -12.41, -12.42, -3.1], ["W", -10.87, -10.87, -4.63], ["W", -9.32, -9.29, -6.2], ["W", -7.75, -7.74, -7.73], ["W", -6.21, -6.21, -9.29], ["W", -12.41, -15.5, -0.01], ["W", -10.83, -13.97, -1.57], ["W", -7.76, -10.87, -4.64], ["W", -4.65, -7.75, -7.72], ["W", -3.11, -6.24, -9.28], ["W", -10.84, -17.06, 1.56], ["W", -6.19, -12.44, -3.08], ["W", -4.65, -10.87, -4.63], ["W", -3.11, -9.27, -6.19], ["W", -7.79, -17.04, 1.57], ["W", -6.21, -15.49, -0.01], ["W", -1.55, -10.86, -4.63], ["W", -1.59, -13.94, -1.52], ["W", -0.03, -12.39, -3.08], ["W", -13.98, -7.77, -4.62], ["W", -12.42, -6.2, -6.2], ["W", -13.97, -10.84, -1.56], ["W", -10.89, -7.75, -4.63], ["W", -9.32, -6.2, -6.2], ["W", -12.43, -12.41, 0.0], ["W", -10.86, -10.85, -1.57], ["W", -9.33, -9.3, -3.09], ["W", -7.73, -7.75, -4.66], ["W", -4.66, -4.66, -7.7], ["W", -12.41, -15.52, 3.12], ["W", -10.85, -13.98, 1.55], ["W", -9.3, -12.43, -0.02], ["W", -7.75, -10.88, -1.57], ["W", -6.18, -9.31, -3.11], ["W", -7.77, -13.98, 1.54], ["W", -6.17, -12.42, -0.02], ["W", -3.1, -9.32, -3.09], ["W", -1.57, -7.74, -4.65], ["W", -6.21, -15.51, 3.12], ["W", -4.63, -13.96, 1.54], ["W", -1.58, -13.98, 1.53], ["W", -0.02, -12.4, 0.0], ["W", 1.56, -13.95, 1.54], ["W", -15.53, -6.22, -3.08], ["W", -13.95, -7.76, -1.57], ["W", -12.41, -9.29, 0.0], ["W", -9.34, -6.19, -3.09], ["W", -7.73, -4.64, -4.66], ["W", -12.42, -12.4, 3.1], ["W", -10.87, -10.84, 1.56], ["W", -9.33, -9.29, 0.0], ["W", -7.76, -7.75, -1.56], ["W", -6.17, -6.19, -3.14], ["W", -10.85, -13.96, 4.68], ["W", -9.31, -12.42, 3.12], ["W", -7.76, -10.86, 1.55], ["W", -6.18, -9.33, -0.01], ["W", -4.63, -7.77, -1.57], ["W", -1.57, -4.67, -4.67], ["W", -7.77, -13.99, 4.67], ["W", -6.2, -12.42, 3.1], ["W", -1.55, -7.78, -1.57], ["W", -3.12, -12.42, 3.09], ["W", -1.58, -10.86, 1.52], ["W", 0.0, -9.32, -0.03], ["W", -1.58, -13.95, 4.64], ["W", -0.01, -12.39, 3.08], ["W", -13.93, -4.67, -1.55], ["W", -13.95, -7.77, 1.53], ["W", -9.36, -6.2, -0.03], ["W", -7.77, -4.63, -1.56], ["W", -10.85, -10.86, 4.65], ["W", -7.79, -7.77, 1.54], ["W", -6.21, -6.2, -0.01], ["W", -4.66, -4.64, -1.59], ["W", -3.13, -3.12, -3.14], ["W", -7.78, -10.86, 4.67], ["W", -6.21, -9.33, 3.09], ["W", -4.65, -7.78, 1.53], ["W", -3.1, -6.21, -0.02], ["W", -1.56, -4.65, -1.58], ["W", -7.78, -13.96, 7.72], ["W", -6.22, -12.44, 6.2], ["W", -4.65, -10.87, 4.66], ["W", -3.11, -9.34, 3.09], ["W", -1.56, -7.78, 1.53], ["W", 0.01, -6.22, -0.02], ["W", -3.12, -12.42, 6.21], ["W", 0.0, -9.34, 3.09], ["W", -0.02, -12.42, 6.21], ["W", 1.56, -10.87, 4.64], ["W", -13.95, -4.66, 1.5], ["W", -12.4, -6.22, 3.06], ["W", -10.88, -4.65, 1.49], ["W", -12.4, -9.34, 6.18], ["W", -10.86, -7.79, 4.62], ["W", -9.33, -6.22, 3.08], ["W", -7.79, -4.63, 1.52], ["W", -6.24, -3.07, -0.01], ["W", -10.84, -10.89, 7.73], ["W", -7.78, -7.78, 4.65], ["W", -6.22, -6.21, 3.09], ["W", -4.67, -4.63, 1.54], ["W", -3.11, -3.08, 0.0], ["W", -1.55, -1.54, -1.57], ["W", -7.78, -10.86, 7.75], ["W", -6.23, -9.3, 6.24], ["W", -4.66, -7.76, 4.67], ["W", -3.1, -6.2, 3.1], ["W", -1.54, -4.62, 1.55], ["W", 0.0, -3.08, 0.01], ["W", -1.55, -7.77, 4.66], ["W", 0.0, -6.2, 3.1], ["W", -12.43, -3.08, 3.07], ["W", -12.42, -6.19, 6.2], ["W", -10.87, -4.64, 4.64], ["W", -9.31, -3.08, 3.07], ["W", -7.76, -4.64, 4.64], ["W", -6.22, -3.07, 3.09], ["W", -17.07, -7.77, -7.75]]}, "notes_on_the_results": {"doubts": ["In r²SCAN, PBEsol and LDA a higher range of η moves the value by over 20%."]}, "run_times": ["relaxations with the learned potential PET-MAD, and not DFT, 4 runs (200 atoms): 21 to 24 s each on 4 vCPUs (AMD EPYC).", "PBEsol test for moments, in VASP, 3 runs (200 atoms): 2,612 to 3,769 s each on 32 vCPUs (AMD EPYC, Intel Xeon).", "PBEsol relaxation, in VASP, 4 runs (200 atoms): 775 to 2,659 s each on 32 vCPUs (AMD EPYC, Intel Xeon).", "r²SCAN single point with optical matrix elements, in VASP, 6 runs (200 atoms): 2,029 to 7,568 s each on 32 vCPUs (AMD EPYC, Intel Xeon).", "PBEsol single point with optical matrix elements, in VASP, 6 runs (200 atoms): 1,462 to 4,761 s each on 32 vCPUs (AMD EPYC, Intel Xeon).", "LDA single point with optical matrix elements, in VASP, 6 runs (200 atoms): 1,051 to 11,567 s each on 32 vCPUs (AMD EPYC, Intel Xeon)."]}